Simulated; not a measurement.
{"formula": "CaMg6VO8", "space_group": "P4/mmm", "property": "phonon spectrum", "method": {"name": "harmonic phonons by finite displacements in r²SCAN+U", "program": "The DFT code for the forces and phonopy 4.13 for the interpolation, with our own scripts for the force constants and sums", "known_error": "In our tests of r²SCAN on magnetic insulators, mostly with a U, the highest optical frequency at Γ, without any longitudinal shift, was typically 1% from the measured one and at worst 35% (17 crystals), and the entropy, which lacks the spins' part, up to 22% too low (4)."}, "notes": ["The force constants are from frozen waves at 6 distinct wavevectors, on a superlattice that is at least 8 Å across.", "The LO–TO splitting is from Born charges and ε∞ found by perturbation theory with PBEsol+U, on the crystal as relaxed in PBEsol+U, with a U of 2.4 eV on V, so the longitudinal modes and the highest frequency are less sure than the rest.", "The optical frequencies at Γ are without the shift of the longitudinal modes.", "On a superlattice under 10 Å across the displacements may be off by 5% or more, since it has few of the long waves on which they rest.", "The sums over the modes are given whether or not the crystal survives to each temperature, and leave out anharmonicity, thermal expansion and the spins' part.", "An instability between the calculated wavevectors could be missed, as could a weak one to a uniform strain.", "The Debye temperature is that of a Debye spectrum with the same mean frequency, and can lie far from the usual one, which rests on the sound waves.", "The dispersion's lines are in the reciprocal axes of the conventional cell, and run from Γ up to the wave that doubles the primitive cell. A point with * is interpolated, which is least sure for the lowest branches, and can make a real mode imaginary. At ζ = 0 the longitudinal modes have their shift for that direction. On a superlattice under 10 Å across, a low mode with * can be off by half or more, as one was in our test of HfVGe.", "The remaining notes are on the crystal's structure and ground state.", "In our tests on oxides, the gap in r²SCAN with a U missed measured ones by 0.5 eV on average, and was about as often too wide as too narrow.", "r²SCAN+U can choose the wrong magnetic order, or give one to a crystal that really has none."], "caution": "The crystal's structure or ground state is in some doubt; see the notes after the results.", "values": {"has_imaginary_modes": false, "highest_frequency_cm-1": 714, "optical_frequencies_at_gamma_cm-1": [179, 179, 206, 206, 206, 233, 233, 267, 267, 272, 274, 280, 303, 303, 312, 312, 324, 324, 324, 324, 334, 334, 346, 358, 359, 359, 370, 370, 390, 390, 404, 437, 437, 439, 439, 447, 469, 493, 504, 504, 559, 593, 635, 635, 641], "highest_longitudinal_frequency_at_gamma_cm-1": 705, "frequencies_at_zone_boundary_cm-1": {"Z": [106, 106, 107, 107, 159, 175, 233, 233, 243, 243, 246, 263, 263, 276, 287, 287, 288, 310, 310, 313, 332, 332, 338, 341, 341, 352, 355, 355, 370, 370, 382, 382, 399, 416, 433, 433, 449, 449, 470, 486, 503, 503, 510, 580, 635, 635, 658, 714], "X": [173, 181, 183, 186, 208, 222, 236, 237, 248, 258, 265, 268, 275, 282, 290, 295, 297, 322, 325, 327, 334, 337, 338, 351, 363, 366, 376, 381, 382, 384, 391, 408, 409, 415, 430, 435, 442, 450, 450, 498, 555, 555, 557, 569, 584, 602, 626, 659], "R": [181, 188, 192, 201, 213, 217, 229, 232, 241, 248, 258, 276, 282, 283, 292, 299, 308, 311, 313, 323, 323, 336, 343, 344, 354, 372, 382, 385, 387, 390, 391, 400, 410, 414, 433, 437, 440, 447, 450, 489, 532, 546, 562, 589, 593, 608, 626, 665], "M": [216, 219, 219, 220, 220, 224, 226, 229, 233, 238, 244, 244, 267, 267, 279, 291, 291, 304, 304, 308, 308, 312, 316, 334, 359, 370, 374, 374, 400, 401, 401, 425, 444, 462, 467, 467, 491, 509, 536, 536, 540, 540, 552, 557, 570, 580, 592, 677], "A": [216, 219, 220, 220, 226, 226, 231, 231, 235, 235, 246, 246, 265, 265, 276, 279, 279, 301, 301, 302, 302, 312, 316, 334, 374, 391, 391, 403, 404, 425, 425, 425, 426, 426, 441, 460, 466, 473, 542, 542, 542, 542, 555, 559, 578, 589, 592, 683]}, "dispersion_cm-1": {"(ζ, 0, 0)": {"ζ = 0": [0, 0, 0, 179, 179, 206, 206, 206, 233, 235, 267, 267, 272, 274, 280, 303, 303, 312, 324, 324, 324, 324, 334, 334, 346, 358, 358, 359, 370, 370, 388, 390, 404, 410, 437, 439, 439, 447, 469, 493, 503, 504, 557, 559, 593, 635, 641, 697], "ζ = 1/4*": [104, 106, 157, 189, 207, 214, 216, 220, 241, 256, 268, 270, 274, 289, 290, 292, 296, 304, 314, 318, 318, 341, 344, 351, 354, 365, 371, 372, 377, 384, 391, 395, 399, 420, 422, 423, 436, 450, 488, 491, 504, 538, 557, 559, 586, 626, 630, 687], "ζ = 1/2": [173, 181, 183, 186, 208, 222, 236, 237, 248, 258, 265, 268, 275, 282, 290, 295, 297, 322, 325, 327, 334, 337, 338, 351, 363, 366, 376, 381, 382, 384, 391, 408, 409, 415, 430, 435, 442, 450, 450, 498, 555, 555, 557, 569, 584, 602, 626, 659]}, "(ζ, ζ, 0)": {"ζ = 0": [0, 0, 0, 179, 179, 206, 206, 206, 233, 235, 267, 267, 272, 274, 280, 303, 303, 312, 324, 324, 324, 324, 334, 334, 346, 358, 358, 359, 370, 370, 388, 390, 404, 410, 437, 439, 439, 447, 469, 493, 503, 504, 557, 559, 593, 635, 641, 697], "ζ = 1/4*": [128, 152, 200, 210, 220, 226, 232, 236, 246, 253, 256, 259, 265, 279, 280, 283, 292, 299, 315, 320, 336, 342, 347, 351, 352, 366, 367, 373, 384, 389, 397, 410, 413, 417, 430, 439, 446, 457, 480, 514, 515, 544, 558, 561, 580, 615, 617, 688], "ζ = 1/2": [216, 219, 219, 220, 220, 224, 226, 229, 233, 238, 244, 244, 267, 267, 279, 291, 291, 304, 304, 308, 308, 312, 316, 334, 359, 370, 374, 374, 400, 401, 401, 425, 444, 462, 467, 467, 491, 509, 536, 536, 540, 540, 552, 557, 570, 580, 592, 677]}, "(0, 0, ζ)": {"ζ = 0": [0, 0, 0, 179, 179, 206, 206, 219, 233, 233, 267, 267, 272, 280, 280, 303, 303, 312, 312, 324, 324, 324, 324, 334, 334, 356, 359, 359, 370, 370, 390, 390, 392, 415, 437, 437, 439, 439, 469, 493, 504, 504, 504, 590, 635, 635, 641, 705], "ζ = 1/4*": [55, 55, 88, 151, 151, 216, 223, 223, 237, 237, 255, 265, 265, 274, 283, 295, 295, 311, 311, 319, 329, 329, 335, 337, 337, 353, 357, 357, 370, 370, 386, 386, 395, 416, 434, 434, 445, 445, 469, 489, 503, 503, 508, 584, 635, 635, 651, 710], "ζ = 1/2": [106, 106, 107, 107, 159, 175, 233, 233, 243, 243, 246, 263, 263, 276, 287, 287, 288, 310, 310, 313, 332, 332, 338, 341, 341, 352, 355, 355, 370, 370, 382, 382, 399, 416, 433, 433, 449, 449, 470, 486, 503, 503, 510, 580, 635, 635, 658, 714]}}, "density_of_states": {"bin_width_cm-1": 40, "percent_of_modes": [0, 0, 1, 2, 4, 10, 14, 11, 12, 11, 10, 6, 4, 5, 5, 4, 1, 1]}, "mean_frequency_cm-1": 367, "mean_frequency_by_element_cm-1": {"Ca": 327, "Mg": 318, "V": 268, "O": 421}, "debye_temperature_of_the_mean_frequency_K": 705, "widest_gap_cm-1": 0, "zero_point_energy_meV_per_atom": 68.3, "vibrational_free_energy_meV_per_atom": {"50 K": 68, "100 K": 68, "200 K": 62, "298 K": 50, "600 K": -25, "1000 K": -179}, "vibrational_entropy_J_per_K_mol_atoms": {"50 K": 0.2, "100 K": 2.0, "200 K": 8.8, "298 K": 15.6, "600 K": 30.7, "1000 K": 42.8}, "isochoric_heat_capacity_J_per_K_mol_atoms": {"50 K": 0.8, "100 K": 5.4, "200 K": 14.6, "298 K": 19.1, "600 K": 23.2, "1000 K": 24.3}, "isochoric_specific_heat_at_298_K_J_per_g_K": 0.838, "mean_on_site_force_constant_N_per_m": {"Ca": 296, "Mg": 161, "V": 241, "O": 183}, "rms_displacement_along_one_axis_at_298_K_Å": {"Ca": 0.057, "Mg": 0.069, "V": 0.056, "O": 0.069}, "rms_displacement_along_one_axis_at_0_K_Å": {"Ca": 0.039, "Mg": 0.049, "V": 0.037, "O": 0.053}, "rms_displacement_by_axis_at_298_K_Å": {"Ca": {"c": 0.062, "perpendicular to c": 0.054}, "Mg": {"c": 0.065, "perpendicular to c": 0.071}, "V": {"c": 0.058, "perpendicular to c": 0.055}, "O": {"c": 0.07, "perpendicular to c": 0.068}}}, "structure": {"cell": {"a": 4.327, "c": 8.589}, "sites": [["Ca", "1a", 0, 0, 0], ["Mg", "1b", 0, 0, 0.5], ["Mg", "1d", 0.5, 0.5, 0.5], ["Mg", "4i", 0, 0.5, 0.2574], ["V", "1c", 0.5, 0.5, 0], ["O", "2e", 0, 0.5, 0.5], ["O", "2f", 0, 0.5, 0], ["O", "2g", 0, 0, 0.2651], ["O", "2h", 0.5, 0.5, 0.2552]], "relaxed_in": "r²SCAN+U (U = 1 eV on V)", "starting_structure": "a calculated one from the Materials Project"}, "ground_state": {"method": "r²SCAN+U", "program": "dft", "energy_above_hull_meV_per_atom": 77, "magnetic_order": "antiferromagnetic"}, "notes_on_the_results": {"notes": ["The zone's boundary is listed only where a wave doubles the cell. The softest mode there has 62% of its kinetic energy on Mg and 38% on O, and moves the atoms mostly perpendicular to c. Mg moves furthest.", "The spectrum has no gap wider than 6 cm⁻¹.", "The forces are those of its calculated antiferromagnetic order at 0 K.", "The remaining notes are on the crystal's structure and ground state.", "Learned potentials relaxed some other structures of this formula and put them higher, and DFT didn't calculate them, so one may still be lower.", "The lowest calculated mixture of competing phases rests on the fitted energy of V, with which that metal's compounds are usually off by 0.1 eV for each of its atoms, and seldom by over 0.3. Alloys and other metal-rich compounds of V are left out in r²SCAN+U, and one of them might lower the mixture."]}, "run_times": {"this_property": ["r²SCAN+U single point, 49 runs (spin-polarised): from 15 s (32 atoms, 72 k-points) to 1.7 min (64 atoms, 36 k-points) on 16 vCPUs, summing to 30 min.", "PBEsol+U single point, 2 runs (32 atoms, spin-polarised): 15 s (36 k-points) and 21 s (108 k-points) on 4 vCPUs (Intel Xeon).", "PBEsol+U relaxation (32 atoms, 36 k-points, spin-polarised, 5 steps): 13 s on 16 vCPUs (AMD EPYC).", "PBEsol+U single point with band energies, 3 runs (32 atoms, 108 k-points, spin-polarised): from 12 s (bands at 18 k-points) to 21 s (bands at 35 k-points) on 16 vCPUs (AMD EPYC), summing to 54 s.", "PBEsol+U DFPT permittivity and Born charges with their ground state (32 atoms, 64 k-points, further k-points of its own for the field's response, spin-polarised): 41 s on 16 vCPUs (AMD EPYC).", "phonopy, phonon spectrum and thermal properties from given force constants (16 atoms): 4 s on 4 vCPUs (AMD EPYC).", "phonopy, phonon density of states from given force constants (16 atoms): 3 s on 4 vCPUs (AMD EPYC).", "phonopy, phonon dispersion from given force constants (16 atoms): 2 s on 4 vCPUs (AMD EPYC).", "Together these used 8.4 vCPU-hours."]}}